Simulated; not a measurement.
{"formula": "Co3Se8", "space_group": "R-3", "property": "relaxed structure and formation energy", "method": {"name": "r²SCAN", "program": "dft", "known_error": "On magnetic metals in our tests, it missed measured formation enthalpies by 0.08 eV per atom and volumes by 2% on average. Its competing phases and elements may have used any of our builds. Put on one zero, their energies agreed within 0.13 meV per atom in nine of ten, but about one magnetic run in fifty ended in another state."}, "notes": ["A learned potential took the relaxation's first steps, and DFT finished it. No distortion of lower symmetry was looked for, except any that an order of spins or orbitals brings, so the crystal may be unstable against one.", "The hull is built from a list of measured and predicted phases of these elements, in the same method. Most of those were relaxed by a learned potential and then loosely by DFT, which in a few left the potential's cell as it was.", "In our tests the cohesive energies of 22 transition metals missed by 0.4 eV per atom on average, and a compound carries its elements' errors in proportion.", "The states at the Fermi level are averaged over about 0.1 eV.", "A label such as Se1 counts that element's sites, in the structure's order.", "The formation energy is relative to ferromagnetic fcc Co (lower in r²SCAN than its usual form) and trigonal Se.", "Without a U, r²SCAN can turn an insulating sulfide or selenide with moments into a metal, as r²SCAN did GaV₄S₈ in our tests, though most such metals had no gap in HSE06 either.", "r²SCAN can give a metal moments that are too large, or that the real one lacks, and can choose the wrong order."], "structure": {"cell": {"a": 8.32, "c": 9.986}, "sites": [["Co", "9d", 0.5, 0, 0.5], ["Se", "6c", 0, 0, 0.123], ["Se", "18f", 0.0088, 0.2601, 0.3715]], "relaxed_in": "r²SCAN", "before_relaxation": {"source": "a calculated one, made by putting other elements into a structure from the Materials Project or the Crystallography Open Database and relaxing it with the learned potential PET-OMat", "space_group": "R-3", "cell": {"a": 8.328, "c": 10.045}, "sites": [["Co", "9d", 0.5, 0, 0.5], ["Se", "6c", 0, 0, 0.126], ["Se", "18f", 0.0057, 0.2594, 0.3715]]}}, "values": {"formation_energy_eV_per_atom": -0.264, "energy_above_hull_meV_per_atom": 11, "cohesive_energy_eV_per_atom": 3.39, "band_gap_eV": 0.0, "states_at_fermi_level_per_eV_per_atom": 0.14, "unenhanced_sommerfeld_coefficient_mJ_per_K2_per_mol_of_atoms": 0.32, "density_g_per_cm3": 6.73, "volume_Å3_per_atom": 18.14, "magnetic_order": "ferromagnetic", "kind_of_order_is_decided_in_this_method": true, "net_moment_μB_per_formula_unit": 1.0, "dimensions_of_bonding": 3, "is_polar": false, "nearest_neighbours_Å": {"Co–Se": 2.4, "Se–Se": 2.4}, "neighbours": {"Co": "6 Se (2 at 2.40, 2 at 2.41 and 2 at 2.44 Å) [CoSe₆ octahedron, angles 85 to 95°]", "Se1": "3 Co at 2.44 Å and 1 Se at 2.46 Å", "Se2": "1 Se at 2.40 Å and 2 Co at 2.40 and 2.41 Å"}, "lowest_mixture_of_other_formulas": [{"formula": "CoSe2", "space_group": "Pnnm", "share_of_atoms": 0.818, "formation_energy_eV_per_atom": -0.335, "structure_is_from": "the Materials Project"}, {"formula": "Se", "share_of_atoms": 0.182}], "energy_above_that_mixture_meV_per_atom": 11}, "notes_on_the_results": {"notes": ["Through its 6 Se, Co shares corners with 8 Co (Co–Se–Co 117°).", "Another structure of this formula, one built by analogy with a form of Rh₃Se₈, in space group P2_1/c, lies 2 meV per atom above the crystal, which counts as a tie, and has nearly the same volume.", "The relaxed crystal is itself among the listed phases, one built by analogy with a form of Rh₃Se₈.", "It has no gap, as the valence and conduction bands overlap, by at least 0.58 eV."]}, "run_times": {"relaxation_and_ground_state": ["r²SCAN single point, 2 runs (11 atoms): 13 s (54 k-points, spin-polarised) and 15 s (250 k-points, light settings) on 4 vCPUs (AMD EPYC).", "r²SCAN single point, 12 runs (spin-polarised): from 11 s (11 atoms, 250 k-points, light settings) to 92 s (22 atoms, 128 k-points, light settings) on 16 vCPUs (AMD EPYC), summing to 6.5 min.", "r²SCAN relaxation, 2 runs (spin-polarised): 23 s (11 atoms, 250 k-points, 6 steps) and 53 s (22 atoms, 6×6×6 k-mesh, 5 steps) on 16 vCPUs (AMD EPYC).", "r²SCAN single point, with its SCF unconverged (22 atoms, 5×5×5 k-mesh, spin-polarised, light settings): 4.0 min on 16 vCPUs (AMD EPYC).", "r²SCAN single point (22 atoms, 5×5×5 k-mesh, spin-polarised, light settings): 9.6 min on 16 vCPUs (AMD EPYC).", "r²SCAN single point with band energies, 5 runs (11 atoms, 432 k-points, spin-polarised): from 21 s (bands at 45 k-points) to 32 s (bands at 178 k-points) on 16 vCPUs (AMD EPYC), summing to 2.0 min.", "Together these used 6.3 vCPU-hours."]}}